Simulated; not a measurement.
{"step": "CCCCC* → CCC* + C2*", "face": "Ir(111)", "about": "Part of a survey of atoms and small clusters of C, B, Si and P, some with N or O, which a precursor or co-reactant might leave in the thermal atomic layer deposition of Ir on itself. The slab was cut from the crystal at rev-vdW-DF2's lattice (a = 3.859 Å), and is 11.1 Å thick, with its lowest 67% of atoms held. In rev-vdW-DF2's tests of this slab with Cl, CO and an adatom, a finer k-mesh than the energies' moved an energy of adsorption by up to 0.02 eV (1.0%), a wider cell (where the site was the same) by 0.05 eV (2.3%), and more held layers by 0.06 eV (2.9%), where the percentages are of those energies' mean size.", "method": "Plane-wave PAW DFT in our DFT code. rev-vdW-DF2 made the structures and vibrations, from starts that learned potentials proposed, and r²SCAN+rVV10, optB88-vdW and RPBE are single points on those structures. optB88-vdW is close kin to rev-vdW-DF2, so their agreement shows little, and RPBE has no dispersion, so it binds large fragments too weakly. A star marks what is adsorbed. Each fragment is alone in its cell on a clean face, where a film that grows is crowded and rough. Energies are electronic, with no zero-point energy unless they say so. The slab is Ir96, with its lowest 64 atoms held, in a cell of 1.03 nm² by 27.5 Å, with a dipole correction. Its k-mesh is 2×2 shifted for structures and 3×3 shifted for energies, which are extrapolated from a Gaussian smearing of 0.2 eV. Each energy had a search for lower electronic states. rev-vdW-DF2's also tested for a magnet, and the other methods have spin only where it found one. Wavenumbers are with the slab held still, so by the reduced mass the stretch of a bond to one of its atoms is too low, by up to about half where that atom is much the lighter. Reactants and products are each at their lowest found, and apart, from runs that aren't among those timed here. Atoms count as bonded within 1.22 times the sum of their covalent radii plus 0.1 Å, and hollows of different stacking aren't told apart.", "search": "The learned potential PET-MAD began 18 scans and 40 guesses with the bonds half made, and refined the lowest, which it also tried at 24 other places. Another learned potential climbed from 32 copies of the lowest tops. DFT tried 4 of the lowest paths, and a lower one may exist. Moves between sites and conformers are taken to be faster than the step. One calculator jumped between all these structures, which is the likely cause of any warning on its trajectory's energy.", "known_errors": ["Against 15 barriers of small molecules on Ru, Rh, Ir and NiAl, derived from measurements (three are those of functionals that match molecular beams, one of them RPBE), the mean absolute error was 0.41 eV (46% of the mean size) in rev-vdW-DF2, 0.50 (55%) in r²SCAN+rVV10, 0.35 (39%) in optB88-vdW and 0.16 (18%) in RPBE. On average rev-vdW-DF2 put the 7 from the gas 0.56 eV (77%) too low, the 5 splittings on the surface 0.29 eV (31%) too low and the 3 recombinations 0.28 eV (22%) too high. In rev-vdW-DF2, 29 differences between them of over 0.2 eV (0.87 on average) were 58% off, and 86% had the right sign. So rev-vdW-DF2 missed our pass mark (0.2 eV and 25%, with differences under 50% off and 85% right in sign). RPBE met it. Trends between faces are barely tested. No measured case had a halogen, a precursor or a large ligand, or was on Mo or a silicide.", "No measured case had B, Si, P, a bare cluster or a C–C scission, and the error in an energy of formation grows with each atom.", "A random 162 steps were searched again on PET-MAD alone, about three times as hard and from another seed. In rev-vdW-DF2 its top was over 0.1 eV lower (about 14% of a typical barrier) in 24, and that much higher in 11. Only 10 of the lower ones were converged saddles that lead to the products, and those were at most 0.5 eV lower.", "As a test of the program alone, VASP made r²SCAN+rVV10 single points on the same structures for 1099 steps of smaller fragments without spin. Its barriers differed from our DFT code's by a mean 0.004 eV (0.6% of their mean size), and by at most 0.03."], "outcome": "The top is a saddle that was converged on DFT's forces, with a negative curvature along its mode. DFT relaxations from its two sides gave the structures before and after it. Those could stop at 0.05 eV/Å, so either may be a shelf and no true minimum.", "top_above_the_reactants_eV": {"rev-vdW-DF2": 1.69, "r²SCAN+rVV10": 1.59, "optB88-vdW": 1.83, "RPBE": 1.74, "range": "0.24 eV, 14% of their mean size (0.24 eV without RPBE)"}, "reaction_energy_eV": {"rev-vdW-DF2": 0.35, "r²SCAN+rVV10": 0.11, "optB88-vdW": 0.57, "RPBE": 0.44, "range": "0.46 eV, 125% of their mean size (0.46 eV without RPBE)", "signs": "agree"}, "rates": {"about": "By transition-state theory, at kT/h over the highest in free energy of the top and the two sides, with no tunnelling, diffusion or count of equivalent paths. Where two fragments meet, a constant is per site, and is to be multiplied by both coverages. The adsorbate's atoms vibrate harmonically on a rigid slab, with imaginary modes and those under 50 cm⁻¹ raised to that, which understates the entropy of what is loosely bound.", "°C": [200, 300, 400], "forward": {"rev-vdW-DF2_zero_point_change_to_the_top_eV": -0.09, "rev-vdW-DF2_prefactor_over_the_top_at_300_°C_per_s": "2.8e+12", "log10_rate_constant_per_s": {"rev-vdW-DF2": [-4.6, -1.6, 0.5], "r²SCAN+rVV10": [-3.5, -0.7, 1.3], "optB88-vdW": [-6.1, -2.9, -0.6], "RPBE": [-5.2, -2.1, 0.1], "range": [2.6, 2.2, 1.9], "range_without_RPBE": [2.6, 2.2, 1.9]}}, "backward": {"rev-vdW-DF2_zero_point_change_to_the_top_eV": -0.04, "rev-vdW-DF2_prefactor_over_the_top_at_300_°C_per_s": "1.3e+13", "log10_rate_constant_per_s": {"rev-vdW-DF2": [-0.8, 1.7, 3.4], "r²SCAN+rVV10": [-2.3, 0.4, 2.3], "optB88-vdW": [0.0, 2.3, 4.0], "RPBE": [-0.5, 2.0, 3.7], "range": [2.3, 1.9, 1.7], "range_without_RPBE": [2.3, 1.9, 1.7]}}}, "in_rev-vdW-DF2": {"apart": {"CCCCC*": "C to 3 Ir (×2); C to 1 Ir (×2)", "C2*": "C to 3 Ir (×2)", "CCC*": "C to 3 Ir (×2); C to 1 Ir"}, "along_the_path": {"before": {"eV_against_the_top_on_the_structures_mesh": -1.27, "parting_C3–C4_Å": 1.4, "bonded": "C to 3 Ir (×2); C to 1 Ir (×3)"}, "top": {"eV_against_the_top_on_the_structures_mesh": 0.0, "parting_C3–C4_Å": 2.2, "bonded": "C to 3 Ir (×3); C to 1 Ir; C to 2 Ir"}, "after": {"eV_against_the_top_on_the_structures_mesh": -0.39, "parting_C3–C4_Å": 3.32, "bonded": "C to 3 Ir (×3); C to 1 Ir (×2)"}}, "at_the_top": {"bonds_to_the_slab_Å": {"C1–Ir(s)": [2.04, 2.07, 2.14], "C2–Ir(s)": [2.11], "C3–Ir(s)": [2.03, 2.1, 2.23], "C4–Ir(s)": [2.15, 2.49], "C5–Ir(s)": [1.94, 2.13, 2.2]}, "own_bonds_Å": {"C1–C2": 1.4, "C2–C3": 1.4, "C4–C5": 1.36}, "bader_charge_e": -1.22, "bader_charges_e": {"C1": -0.29, "C2": -0.18, "C3": -0.22, "C4": -0.09, "C5": -0.44}, "work_function_eV": {"clean": 5.75, "with_it": 5.75}, "d_band_centre_of_the_bonded_atoms_when_clean_eV": -2.13, "largest_move_of_a_slab_atom_Å": 0.21, "wavenumbers_cm-1": "259i 175 248 275 296 340 384 412 436 471 491 520 972 1263 1323", "structure_Å": "C1 0.00 0.00 1.35; C2 0.59 1.16 1.86; C3 1.39 2.20 1.38; C4 2.86 3.72 1.99; C5 2.55 4.92 1.42; Ir(s) -1.49 -0.81 0.17; Ir(s) 1.30 -0.90 0.06; Ir(s) -0.23 1.61 -0.04; Ir(s) 2.68 1.46 0.01; Ir(s) 1.14 3.91 0.19; Ir(s) 4.01 3.84 0.17; Ir(s) 2.59 6.34 0.10"}}, "run_times": ["a search for a fragment's poses with the learned potential PET-MAD (101 atoms): 527 s on 16 vCPUs (AMD EPYC).", "a search for a step's saddles with the learned potential PET-MAD (101 atoms): 752 s on 16 vCPUs (Intel Xeon).", "rev-vdW-DF2 search for a saddle and its ends in our DFT code, with the learned potential PET-MAD choosing the steps, 2 runs (101 atoms): 1,022 to 1,043 s each on 16 vCPUs (AMD EPYC).", "rev-vdW-DF2 relaxation of a slab in our DFT code (96 atoms): 58 s on 16 vCPUs (AMD EPYC).", "rev-vdW-DF2 single point on a slab in our DFT code, with a search for lower electronic states, 3 runs (96 to 101 atoms): 30 to 631 s each on 16 vCPUs (AMD EPYC).", "r²SCAN+rVV10 single point on a slab in our DFT code, with a search for lower electronic states, 2 runs (96 to 101 atoms): 206 to 345 s each on 16 vCPUs (AMD EPYC, Intel Xeon).", "optB88-vdW single point on a slab in our DFT code, with a search for lower electronic states, 2 runs (96 to 101 atoms): 52 to 116 s each on 16 vCPUs (AMD EPYC).", "RPBE single point on a slab in our DFT code, with a search for lower electronic states, 2 runs (96 to 101 atoms): 39 to 144 s each on 16 vCPUs (AMD EPYC, Intel Xeon).", "searches for saddles and their ends with a learned potential, and not DFT (101 atoms): 14 s on one shared H100.", "rev-vdW-DF2 force constants of an adsorbate by finite differences in our DFT code (101 atoms): 1,613 s on 16 vCPUs (Intel Xeon)."]}